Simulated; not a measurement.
{"formula": "LaCu6Ga6", "space_group": "Immm", "property": "relaxed structure and formation energy", "method": {"name": "r²SCAN", "program": "dft", "known_error": "On alloys and other crystals with few anions or none in our tests, it missed measured formation enthalpies by 0.05 eV per atom and volumes by 1.5% on average. Its competing phases and elements may have used any of our builds. Put on one zero, their energies agreed within 0.13 meV per atom in nine of ten, but about one magnetic run in fifty ended in another state."}, "notes": ["A learned potential took the relaxation's first steps, and DFT finished it. No distortion of lower symmetry was looked for, except any that an order of spins or orbitals brings, so the crystal may be unstable against one.", "The hull is built from a list of measured and predicted phases of these elements, in the same method. Most of those were relaxed by a learned potential and then loosely by DFT, which in a few left the potential's cell as it was.", "In our tests the cohesive energies of 22 transition metals missed by 0.4 eV per atom on average, and a compound carries its elements' errors in proportion.", "The states at the Fermi level are averaged over about 0.1 eV.", "A label such as Cu1 counts that element's sites, in the structure's order.", "The formation energy is relative to double hcp La, fcc Cu and α-Ga.", "Our list of phases has no other structure of this formula, so none was compared."], "values": {"formation_energy_eV_per_atom": -0.282, "energy_above_hull_meV_per_atom": 25, "cohesive_energy_eV_per_atom": 3.69, "band_gap_eV": 0.0, "states_at_fermi_level_per_eV_per_atom": 0.23, "unenhanced_sommerfeld_coefficient_mJ_per_K2_per_mol_of_atoms": 0.54, "density_g_per_cm3": 8.06, "volume_Å3_per_atom": 14.87, "magnetic_order": "none", "dimensions_of_bonding": 3, "is_polar": false, "nearest_neighbours_Å": {"Cu–Ga": 2.53, "Cu–Cu": 2.54, "Ga–Ga": 2.59, "La–Ga": 3.01}, "neighbours": {"La": "8 Ga (2 at 3.01, 2 at 3.09 and 4 at 3.14 Å) and 12 Cu (4 at 3.27 and 8 at 3.33 Å)", "Cu1": "4 Cu at 2.54 Å, 6 Ga (2 at 2.61, 2 at 2.73 and 2 at 2.74 Å) and 2 La at 3.27 Å [distorted icosahedron]", "Cu2": "6 Ga (2 at 2.53, 2 at 2.66 and 2 at 2.68 Å), 4 Cu (2 at 2.54 and 2 at 2.55 Å) and 2 La at 3.33 Å [icosahedron]", "Ga1": "7 Ga (1 at 2.59, 2 at 2.87 and 4 at 3.15 Å), 6 Cu (4 at 2.68 and 2 at 2.73 Å) and 1 La at 3.01 Å", "Ga2": "7 Ga (1 at 2.61, 2 at 2.85 and 4 at 3.15 Å), 6 Cu (2 at 2.61 and 4 at 2.66 Å) and 1 La at 3.09 Å", "Ga3": "6 Cu (4 at 2.53 and 2 at 2.74 Å), 4 Ga (2 at 2.85 and 2 at 2.87 Å) and 2 La at 3.14 Å [distorted icosahedron]"}, "lowest_mixture_of_other_formulas": [{"formula": "Cu9Ga4", "space_group": "P-43m", "share_of_atoms": 0.556, "formation_energy_eV_per_atom": -0.118, "structure_is_from": "the Materials Project"}, {"formula": "LaCuGa3", "space_group": "I4mm", "share_of_atoms": 0.285, "formation_energy_eV_per_atom": -0.608}, {"formula": "LaCuGa6", "space_group": "P4/mmm", "share_of_atoms": 0.16, "formation_energy_eV_per_atom": -0.433, "structure_is_from": "Alexandria"}], "energy_above_that_mixture_meV_per_atom": 25}, "structure": {"cell": {"a": 5.105, "b": 8.614, "c": 8.79}, "sites": [["La", "2a", 0, 0, 0], ["Cu", "4h", 0, 0.2628, 0.5], ["Cu", "8k", 0.25, 0.25, 0.25], ["Ga", "4g", 0, 0.3496, 0], ["Ga", "4i", 0, 0, 0.3516], ["Ga", "4j", 0.5, 0, 0.2081]], "relaxed_in": "r²SCAN", "before_relaxation": {"source": "a calculated one from the Alexandria database", "space_group": "Immm", "cell": {"a": 5.174, "b": 8.72, "c": 8.86}, "sites": [["La", "2a", 0, 0, 0], ["Cu", "4h", 0, 0.2651, 0.5], ["Cu", "8k", 0.25, 0.25, 0.25], ["Ga", "4g", 0, 0.3487, 0], ["Ga", "4i", 0, 0, 0.3512], ["Ga", "4j", 0.5, 0, 0.2044]]}}, "notes_on_the_results": {"notes": ["The relaxed crystal is itself among the listed phases, one from Alexandria.", "No lower state came from starting with parallel spins."]}, "run_times": {"relaxation_and_ground_state": ["The learned potential PET-MAD, first guess at the structure, which DFT may not use (13 atoms): 13 s on 4 vCPUs (AMD EPYC).", "r²SCAN single point, 4 runs (13 atoms): from 12 s (45 k-points, spin-polarised) to 19 s (160 k-points, spin-polarised, light settings) on 4 vCPUs (AMD EPYC), summing to 62 s.", "r²SCAN single point (13 atoms, 500 k-points): 11 s on 16 vCPUs (AMD EPYC).", "r²SCAN relaxation, 2 runs (13 atoms): 13 s (180 k-points, 6 steps) and 17 s (500 k-points, 5 steps) on 16 vCPUs (AMD EPYC).", "r²SCAN single point with band energies (13 atoms, 256 k-points, bands at 228 k-points): 18 s on 16 vCPUs (AMD EPYC).", "Together these used 21 vCPU-minutes."]}}